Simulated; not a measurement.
{"formula": "Pa7Tl", "space_group": "Fm-3m", "property": "relaxed structure and formation energy", "method": {"name": "r²SCAN", "program": "dft", "known_error": "On compounds of Pa to Cm in our tests, with or without rVV10, it missed over 50 measured formation enthalpies by 0.07 to 0.08 eV per atom and 147 volumes by 2.2% on average. Its competing phases and elements may have used any of our builds. Put on one zero, their energies agreed within 0.13 meV per atom in nine of ten, but about one magnetic run in fifty ended in another state."}, "notes": ["A learned potential took the relaxation's first steps, and DFT finished it. No distortion of lower symmetry was looked for, except any that an order of spins or orbitals brings, so the crystal may be unstable against one.", "The values with spin–orbit coupling rest on a further run, with no atom moved. All the others leave it out. With Pa to Cm we haven't tested the coupling's effect on the formation energy against measurement, and it can differ much between functionals and between programs.", "The hull is built from a list of measured and predicted phases of these elements, in the same method. Most of those were relaxed by a learned potential and then loosely by DFT, which in a few left the potential's cell as it was.", "In our tests the cohesive energies of Th to Cm missed by up to 1 eV per atom.", "Without spin–orbit coupling, which lowers free atoms of Tl, Pb, Bi and Po, the cohesive energy is too high.", "The states at the Fermi level are averaged over about 0.1 eV.", "A label such as Pa1 counts that element's sites, in the structure's order.", "Our list of phases has no other structure of this formula, so none was compared.", "Few compounds of Pa have been made, so a missing competing phase is likelier than usual.", "Protactinium has no stable isotope, so this crystal is radioactive.", "DFT can miss strong correlation in the 5f bands of protactinium, so the real states at the Fermi level may be quite different."], "values": {"formation_energy_eV_per_atom": 0.01, "energy_above_hull_meV_per_atom": 10, "cohesive_energy_eV_per_atom": 5.83, "band_gap_eV": 0.0, "states_at_fermi_level_per_eV_per_atom": 1.65, "unenhanced_sommerfeld_coefficient_mJ_per_K2_per_mol_of_atoms": 3.89, "density_g_per_cm3": 15.33, "volume_Å3_per_atom": 24.66, "magnetic_order": "none", "formation_energy_with_spin_orbit_eV_per_atom": -0.002, "band_gap_with_spin_orbit_eV": 0.0, "states_at_fermi_level_with_spin_orbit_per_eV_per_atom": 1.7, "dimensions_of_bonding": 3, "is_polar": false, "nearest_neighbours_Å": {"Pa–Pa": 3.27, "Pa–Tl": 3.27}, "neighbours": {"Pa1": "12 Pa at 3.27 Å [cuboctahedron]", "Pa2": "10 Pa at 3.27 Å and 2 Tl at 3.27 Å [cuboctahedron]", "Tl": "12 Pa at 3.27 Å [cuboctahedron]"}, "lowest_mixture_of_other_formulas": [{"formula": "Pa", "share_of_atoms": 0.875}, {"formula": "Tl", "share_of_atoms": 0.125}], "energy_above_that_mixture_meV_per_atom": 10}, "structure": {"cell": {"a": 9.241}, "sites": [["Pa", "4a", 0, 0, 0], ["Pa", "24d", 0, 0.25, 0.25], ["Tl", "4b", 0.5, 0.5, 0.5]], "relaxed_in": "r²SCAN", "before_relaxation": {"source": "a calculated one from the Alexandria database", "space_group": "Fm-3m", "cell": {"a": 9.277}, "sites": [["Pa", "4a", 0, 0, 0], ["Pa", "24d", 0, 0.25, 0.25], ["Tl", "4b", 0.5, 0.5, 0.5]]}}, "notes_on_the_results": {"notes": ["The formation energy is relative to tetragonal Pa and hcp Tl.", "The relaxed crystal is itself among the listed phases, one from Alexandria.", "No lower state came from starting with parallel or opposed spins."]}, "run_times": {"relaxation_and_ground_state": ["The learned potential PET-MAD, first guess at the structure, which DFT may not use (8 atoms): 14 s on 4 vCPUs (AMD EPYC).", "r²SCAN single point, 11 runs: from 12 s (8 atoms, 6×6×6 k-mesh, light settings) to 1.9 min (16 atoms, 108 k-points, spin-polarised, light settings) on 4 vCPUs (Intel Xeon), summing to 8.1 min.", "r²SCAN relaxation (8 atoms, 6×6×6 k-mesh, 5 steps): 22 s on 4 vCPUs (Intel Xeon).", "r²SCAN single point with band energies (8 atoms, 6×6×6 k-mesh, bands at 45 k-points): 18 s on 4 vCPUs (Intel Xeon).", "r²SCAN single point with density of states (8 atoms, 5×5×5 k-mesh, 10×10×10 k-mesh for the density of states): 21 s on 4 vCPUs (Intel Xeon).", "r²SCAN+SOC single point with density of states (8 atoms, 5×5×5 k-mesh, 10×10×10 k-mesh for the density of states): 12 s on 16 vCPUs (Intel Xeon).", "Together these used 41 vCPU-minutes."]}}